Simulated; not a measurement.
{"formula": "AgAlSeS", "space_group": "Cc", "property": "Seebeck coefficient against doping and temperature", "of": {"carriers": "electrons"}, "method": {"name": "Boltzmann equation at a constant relaxation time, on HSE06's bands with spin–orbit coupling, as our own script fitted them to its levels and r²SCAN's", "program": "The DFT code and BoltzTraP2 26.3.1"}, "notes": ["BoltzTraP2 interpolated the bands from 412 k-points that symmetry leaves distinct, and misses further points near the edges by about 1 meV.", "Each mass is that of one parabolic band with as many electrons and the same conductivity or Seebeck coefficient.", "The values without an axis are for grains of all orientations side by side. In so low a symmetry the axes are the conductivity's principal ones, which are found anew at each doping and temperature.", "While one sign of carrier conducts, the coefficient depends on how the relaxation time changes with energy, and not on its length. The second set of values has scattering in proportion to the density of states, which in doped crystals missed measurements by more, nearly always falling short, and sometimes had the wrong sign.", "The highest power factor is sought among the dopings of 10¹⁷ to 10²¹ per cm³ that give the coefficient the carriers' own sign, and leave the Fermi level within 0.5 eV of the gap.", "Doping only moves the Fermi level in the static crystal's bands, which is crude at 10²¹ per cm³. Phonon drag and polarons are left out, and whether the crystal can be so doped or so heated isn't calculated.", "The remaining notes are on the crystal's structure and ground state.", "r²SCAN puts Cu's and Ag's filled d levels too high, so such a compound's gap is typically 0.6 to 1.1 eV too narrow, and can close."], "caution": "Some of these results are doubtful; see the notes after them.", "structure": {"cell": {"a": 8.291, "b": 8.303, "c": 6.677, "beta": 127.36}, "sites": [["Ag", "4a", 0, 0.1414, 0], ["Al", "4a", 0.016, 0.3799, 0.5011], ["Se", "4a", 0.1545, 0.1399, 0.747], ["S", "4a", 0.1173, 0.4013, 0.2543]], "relaxed_in": "r²SCAN", "starting_structure": "a calculated one, made by putting other elements into a structure from the Materials Project or the Crystallography Open Database and relaxing it with the learned potential PET-OMat"}, "values": {"net_doping_per_cm3": [1e+18, 1e+19, 1e+20, 1e+21], "seebeck_coefficient_microvolt_per_K": {"300 K": [-290, -118, -31, null], "600 K": [-380, -192, -61, null], "900 K": [-434, -242, -89, null]}, "seebeck_coefficient_with_scattering_by_density_of_states_microvolt_per_K": {"300 K": [-241, -82, -14, null], "600 K": [-328, -146, -29, null], "900 K": [-380, -190, -46, null]}, "seebeck_coefficient_by_axis_microvolt_per_K": {"best conducting": {"300 K": [-290, -118, -31, null], "600 K": [-379, -192, -60, null], "900 K": [-434, -242, -88, null]}, "second": {"300 K": [-290, -118, -31, null], "600 K": [-380, -193, -61, null], "900 K": [-435, -243, -90, null]}, "third": {"300 K": [-290, -118, -31, null], "600 K": [-380, -192, -61, null], "900 K": [-434, -242, -89, null]}}, "conductivity_over_relaxation_time_1e18_per_ohm_m_s": {"300 K": [0.13, 1.3, 11, null], "600 K": [0.13, 1.3, 11, null], "900 K": [0.12, 1.2, 10, null]}, "conductivity_over_relaxation_time_by_axis_1e18_per_ohm_m_s": {"best conducting": {"300 K": [0.14, 1.4, 11, null], "600 K": [0.14, 1.3, 11, null], "900 K": [0.13, 1.3, 11, null]}, "second": {"300 K": [0.13, 1.3, 11, null], "600 K": [0.13, 1.2, 11, null], "900 K": [0.12, 1.2, 10, null]}, "third": {"300 K": [0.13, 1.3, 10, null], "600 K": [0.12, 1.2, 10, null], "900 K": [0.12, 1.2, 10, null]}}, "fermi_level_above_the_conduction_band_bottom_eV": {"300 K": [-0.02, 0.07, 0.34, null], "600 K": [-0.1, 0.04, 0.33, null], "900 K": [-0.2, 0.0, 0.32, null]}, "conductivity_mass_in_electron_masses": {"300 K": [0.21, 0.22, 0.26, null], "600 K": [0.22, 0.22, 0.26, null], "900 K": [0.23, 0.23, 0.27, null]}, "seebeck_mass_in_electron_masses": {"300 K": [0.2, 0.2, 0.22, null], "600 K": [0.21, 0.21, 0.22, null], "900 K": [0.21, 0.21, 0.22, null]}, "highest_power_factor_over_relaxation_time_1e10_W_per_m_K2_s": {"300 K": 1.8, "600 K": 5.0, "900 K": 9.0}, "doping_at_that_power_factor_per_cm3": {"300 K": 8e+18, "600 K": 2e+19, "900 K": 4e+19}, "seebeck_coefficient_at_that_power_factor_microvolt_per_K": {"300 K": -132, "600 K": -133, "900 K": -136}, "gap_of_these_bands_eV": 2.67}, "ground_state": {"method": "r²SCAN", "program": "dft", "energy_above_hull_meV_per_atom": 4, "magnetic_order": "none"}, "notes_on_the_results": {"notes": ["The bands are r²SCAN's, corrected by a fit to HSE06's own levels at 46 k-points. Near the edges the fit misses a point that is left out of it by about 2 meV, on average.", "The bands have a gap of 2.67 eV, against a gap of 2.10 eV in r²SCAN with spin–orbit coupling.", "Within 0.3 eV of their bottom, the conduction bands have minima at Γ (one valley).", "A null Seebeck coefficient at one doping is where the Fermi level would lie over 0.5 eV beyond the gap, which wasn't calculated."], "on_the_method": {"known_error": "In our only tests with gaps over 1 eV in r²SCAN, on three oxides and TiCoSb, whose gaps reach 2.2 eV, it fell short of all 14 measured coefficients, typically by a third."}}, "run_times": {"this_property": ["r²SCAN+SOC single point with band energies, 7 runs (8 atoms, 60 k-points): from 11 s (bands at 10 k-points) to 35 s (bands at 72 k-points) on 16 vCPUs (AMD EPYC), summing to 2.6 min.", "Gaussian-process model of a hybrid's correction to the bands, 3 runs: 2 to 3 s each on 4 vCPUs (AMD EPYC), summing to 8 s.", "HSE06+SOC single point with band energies, 2 runs (8 atoms, 3×3×3 k-mesh, light settings): 1.9 min (bands at 16 k-points) and 2.7 min (bands at 20 k-points) on 16 vCPUs (AMD EPYC).", "BoltzTraP2, band interpolation and Boltzmann transport (8 atoms, 12 bands, 412 irreducible k-points): 6 s on 4 vCPUs (AMD EPYC).", "BoltzTraP2, band interpolation and search for valleys (8 atoms, 12 bands, 412 irreducible k-points): 3 s on 4 vCPUs (AMD EPYC).", "Together these used 1.9 vCPU-hours."]}}